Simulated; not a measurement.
{"material": "amorphous Si₄O₅N₂", "defect": "Cu in place of Si", "method": "These results are calculated by density functional theory, in the hybrid HSE06 unless a key names another functional. The film is modelled by 6 periodic cells, with no surface, which were chosen from 32 for a low energy, a wide gap and few dangling bonds. First learned NEP potentials quenched them from the melt at about 4 K/ps and a chosen density, with springs against gas molecules, and the learned PET-MAD-S 1.6 annealed those. r²SCAN then aged each by keeping whichever of over 100 local disturbances lowered it, and r²SCAN+rVV10 relaxed it to zero stress. Plain r²SCAN then relaxed its atoms once more. Each site is a random Si atom of a cell. The film only relaxes about the defect, and isn't melted or annealed with it, so an impurity that was there during growth may be bonded otherwise. Our plane-wave PAW DFT code relaxed each charge at fixed volume and spin, first in r²SCAN (500 eV) from distorted starts and from the neighbouring charges' structures, and then in HSE06 (450 eV) from the best of those, at the k-point (¼, ¼, ¼), with Γ too for the band edges. Spin–orbit coupling and zero-point motion are left out. Charged cells have Kumagai and Oba's correction, and vertical levels that of Gake et al., both in our own code, with the film's dielectric constants from perturbation theory in r²SCAN, at Γ in one to three of its cells.", "known_error": "In our tests, mostly on vacancies, H and main-group guests in oxides and nitrides, a site's thermodynamic level in HSE06 moved by 0.05 eV in VASP at the same structures (root mean square), by 0.2 in a cell four times as large, and by 0.2 with 60% more starts, which moved a mean of six sites by 0.1. Most hardly moved, and a few by 1 eV or more. Those starts moved HSE06's vertical levels by 0.4 eV, and formation energies in both HSE06 and r²SCAN by 0.2, apart from two sites in Si₃N₄. Where we compared them, HSE06's gaps of such cells lay from about 1.5 eV under measured ones (SiO₂ and AlN) to about 1 over (Nb₂O₅), so whether a level near an edge is in a real film's gap isn't settled.", "check_against_measurements": "We found no measured level of an identified defect in an amorphous nitride. In HSE06, eleven vertical levels in amorphous oxides were 0.9 eV from measured absorption, photoemission and detrapping energies (root mean square), which misses our bar of 0.6, though an absorption also has the attraction that these leave out. The error in a change was 1.2 eV, against 2.1 for predicting none. HSE06's thermodynamic levels in two silicate glasses failed against redox potentials in melts: under 80% of pairs were in order, and changes were worse than predicting none. A melt compensates each charge and these cells don't, and the errors follow the defect's charge, by about 1 eV for each unit.", "warnings": ["Some of these results are doubtful; see the notes after them."], "definitions": "A level is the Fermi level at which two relaxed charges are equal in energy, whatever barrier lies between them. A vertical level keeps the atoms of its first charge, and has no attraction between electron and hole. Each method's edges are its own highest filled and lowest empty levels of the same cell with nothing added. They can be tail states, and they and the film's own traps can lie on the miscoordinated atoms that a fast quench leaves. U is the level at which a charge gains an electron less that at which it loses one. It is given only at sites where every carrier is on or beside the defect, and the spin on the Cu changes in both steps with no bond between anions made or broken, so its mean needn't be the difference of the mean levels. A carrier counts as spread if under about half of it lies in a sphere of 15 atoms' volume. So small a cell can't hold a shallow, hydrogen-like state. A state with no unpaired electron is spin-restricted. Each method has its own state of each charge, which is the lowest that it found, except that one with a spread carrier has to be 0.7 eV lower to count, and one with a carrier trapped elsewhere 0.5 eV. Charges that weren't tried can be lower, as the film itself can trap further carriers. A bond is any contact within 0.45 Å of the covalent radii's sum that no third atom bridges at over 80°. Formation energies have the Fermi level at the method's own valence edge, and exchange atoms with fcc Cu and Si. They leave out what the glass itself gained, where undoing the defect shows a gain. If the Cu held all the change, its formal valence would be the charge plus 4. An atom's spin or share is that in its Voronoi cell.", "charges_tried": ["0", "−1", "−2"], "charges_left_out_as_too_large_for_the_cell": ["−3"], "site": "1 of 6", "place_angstrom": [5.89, 7.92, 8.93], "bonds_of_the_Si_that_was_there_in_r2scan": "O at 1.60, O at 1.60, O at 1.60, O at 1.62 Å", "the_host_cells_atoms_by_number_of_bonds_in_r2scan": {"N": {"3": 20}, "O": {"2": 50}, "Si": {"4": 40}}, "structure_before_relaxing_made_from_the_r2scan_host": {"lattice_angstrom": [[11.574, -0.04, 0.203], [-0.044, 11.236, -0.075], [0.204, -0.074, 11.599]], "positions_angstrom": {"N1": [2.67, 6.9, 1.96], "N2": [1.54, 3.91, 9.04], "N3": [3.67, 4.65, 10.01], "N4": [10.98, 0.37, 2.3], "N5": [0.62, 5.3, 3.11], "N6": [0.27, 7.25, 7.81], "N7": [1.15, 5.14, 0.28], "N8": [6.5, 8.74, 4.16], "N9": [10.29, 5.96, 1.54], "N10": [2.75, 3.07, 4.61], "N11": [1.92, 1.65, 2.44], "N12": [7.87, 10.14, 11.27], "N13": [1.7, 2.28, 6.72], "N14": [1.36, 7.11, 5.52], "N15": [8.42, 1.54, 7.54], "N16": [3.26, 4.47, 2.18], "N17": [1.49, 9.8, 2.0], "N18": [11.43, 2.34, 4.51], "N19": [8.1, 7.32, 2.9], "N20": [2.43, 0.16, 0.03], "O21": [5.03, 6.6, 9.18], "O22": [5.14, 10.23, 11.0], "O23": [9.09, 9.21, 4.62], "O24": [10.49, 8.68, 2.41], "O25": [7.11, 7.86, 7.9], "O26": [2.79, 9.64, 9.6], "O27": [0.71, 4.52, 5.67], "O28": [4.56, 1.7, 6.12], "O29": [4.95, 10.43, 5.58], "O30": [8.1, 6.98, 5.73], "O31": [11.71, 1.29, 11.48], "O32": [6.52, 8.1, 10.41], "O33": [8.93, 1.25, 0.52], "O34": [4.67, 2.24, 2.72], "O35": [6.33, 2.94, 8.44], "O36": [5.36, 6.6, 2.75], "O37": [9.65, 4.29, 3.81], "O38": [0.66, 7.75, 0.39], "O39": [8.67, 1.97, 4.79], "O40": [6.57, 4.82, 10.17], "O41": [9.39, 6.57, 8.12], "O42": [7.19, 5.27, 7.56], "O43": [3.96, 11.08, 2.03], "O44": [6.07, 8.76, 1.37], "O45": [10.72, 8.95, 6.55], "O46": [6.19, 0.11, 3.42], "O47": [8.95, 7.99, 0.44], "O48": [11.11, 3.14, 2.02], "O49": [4.96, 9.07, 8.33], "O50": [9.83, 3.55, 6.44], "O51": [6.29, 0.99, 0.99], "O52": [2.81, 6.11, 7.8], "O53": [3.79, 3.86, 7.25], "O54": [8.78, 3.76, 8.95], "O55": [-0.03, 10.13, 4.14], "O56": [10.63, 6.48, 5.3], "O57": [3.46, 11.07, 7.55], "O58": [9.87, 8.58, 9.67], "O59": [10.29, 10.28, -0.01], "O60": [2.61, 8.63, 7.2], "O61": [1.62, 1.22, 9.22], "O62": [2.36, 2.65, 11.34], "O63": [7.38, 11.01, 5.55], "O64": [10.97, 2.32, 8.45], "O65": [6.02, 0.39, 7.92], "O66": [7.38, 1.24, 10.1], "O67": [10.99, 6.29, 10.4], "O68": [3.18, 8.76, 0.27], "O69": [9.99, 0.11, 6.04], "O70": [4.81, 6.0, 0.34], "Si71": [4.82, 0.29, 6.83], "Si72": [9.46, 7.47, 1.89], "Si73": [10.55, 7.19, 9.12], "Si74": [10.32, 9.93, 5.36], "Si75": [7.99, 6.66, 7.31], "Si76": [7.72, 0.6, 11.55], "Si77": [11.48, 6.28, 0.26], "Si78": [3.31, 2.71, 6.21], "Si79": [10.71, 4.64, 2.61], "Si80": [1.83, 5.39, 1.9], "Si81": [1.97, 8.3, 1.23], "Si82": [9.33, 9.21, 11.08], "Si83": [0.55, 5.83, 4.74], "Si84": [7.03, 1.47, 8.54], "Si85": [4.16, 6.0, 1.83], "Si86": [5.09, 5.49, 10.39], "Si87": [9.56, 2.81, 7.87], "Si88": [7.22, 4.23, 8.8], "Si89": [0.19, 1.89, 2.67], "Si90": [10.39, 0.54, 0.69], "Si91": [3.44, 9.58, 8.15], "Si92": [3.52, 10.02, 10.98], "Si93": [2.18, 4.1, 10.68], "Si94": [6.43, 7.84, 2.67], "Si95": [6.4, 9.29, 11.47], "Si96": [2.42, 0.09, 1.76], "Si97": [11.45, 9.98, 2.73], "Si98": [1.88, 7.21, 7.16], "Si99": [1.03, 2.44, 8.3], "Si100": [5.31, 0.81, 2.28], "Si101": [11.34, 7.48, 6.39], "Si102": [2.99, 4.64, 8.42], "Si103": [8.55, 0.85, 5.99], "Si104": [1.13, 3.0, 5.26], "Si105": [1.7, 1.26, 10.84], "Si106": [8.04, 8.01, 4.49], "Si107": [6.23, 10.35, 4.61], "Si108": [3.19, 2.88, 2.95], "Si109": [9.87, 3.07, 4.88], "Cu110": [5.89, 7.92, 8.93]}}, "gap_in_hse06_ev": 5.95, "gap_in_r2scan_ev": 4.99, "levels": [{"charges": "0/−1", "above_valence_edge_in_hse06_ev": 0.91, "below_conduction_edge_in_hse06_ev": 5.04, "above_valence_edge_in_r2scan_ev": 0.45, "notes_on_hse06": ["Here the spin changes on the atoms beside the Cu, and hardly on the Cu itself."]}, {"charges": "−1/−2", "above_valence_edge_in_hse06_ev": 3.13, "below_conduction_edge_in_hse06_ev": 2.82, "above_valence_edge_in_r2scan_ev": 2.98}], "vertical_levels": [{"from_charge": "0", "to_charge": "−1", "above_valence_edge_in_hse06_ev": 2.27, "below_conduction_edge_in_hse06_ev": 3.68}, {"from_charge": "−1", "to_charge": "−2", "above_valence_edge_in_hse06_ev": 4.39, "below_conduction_edge_in_hse06_ev": 1.56}, {"from_charge": "−2", "to_charge": "−1", "above_valence_edge_in_hse06_ev": 1.97, "below_conduction_edge_in_hse06_ev": 3.98}], "states_in_hse06": [{"charge": "0", "unpaired_electrons": 1, "carriers": "on or beside the defect", "lowest_of_the_charges_tried_at_fermi_levels": "below 0.91 eV", "formation_energy_in_r2scan_ev": 9.48, "bonds_of_the_added_Cu": "O at 1.76, O at 1.76, O at 1.81, O at 1.82 Å", "atoms_with_most_spin": [{"atom": "O21", "spin": 0.56, "from_the_added_atom_angstrom": 1.8, "bonds": "Si at 1.67, Cu at 1.82 Å"}, {"atom": "O32", "spin": 0.37, "from_the_added_atom_angstrom": 1.8, "bonds": "Si at 1.66, Cu at 1.81 Å"}], "other_minima": [{"uncorrected_energy_over_this_in_hse06_ev": 0.45, "unpaired_electrons": 1}, {"uncorrected_energy_over_this_in_hse06_ev": 0.47, "unpaired_electrons": 3}], "unpaired_electrons_tried_in_either_method": [1, 3], "starts": {"HSE06": 6, "r²SCAN": 16}, "largest_force_ev_per_angstrom": 0.014, "relaxed_positions_of_atoms_that_moved_over_0.15_angstrom": {"N3": [3.67, 4.84, 10.01], "N6": [0.18, 7.13, 7.78], "O21": [4.75, 7.17, 10.07], "O22": [5.24, 10.03, 10.9], "O25": [7.27, 8.36, 7.92], "O26": [3.03, 9.46, 9.54], "O28": [4.54, 1.8, 6.29], "O29": [4.93, 10.59, 5.51], "O30": [8.1, 7.16, 5.81], "O32": [6.73, 7.79, 10.48], "O36": [5.32, 6.64, 2.9], "O40": [6.46, 5.01, 10.1], "O42": [6.99, 5.63, 7.65], "O49": [4.75, 8.59, 7.65], "O52": [2.83, 6.29, 7.86], "O53": [3.72, 4.01, 7.21], "O54": [8.71, 3.96, 8.82], "O60": [2.21, 8.8, 7.2], "O64": [10.93, 2.5, 8.49], "O70": [4.9, 5.74, 0.59], "Si75": [7.91, 6.96, 7.4], "Si85": [4.15, 5.96, 2.01], "Si86": [5.05, 5.62, 10.6], "Si88": [7.13, 4.43, 8.74], "Si91": [3.43, 9.45, 7.99], "Si95": [6.49, 9.12, 11.44]}}, {"charge": "−1", "unpaired_electrons": 0, "carriers": "on or beside the defect", "lowest_of_the_charges_tried_at_fermi_levels": "above 0.91 eV and below 3.13 eV", "formation_energy_in_r2scan_ev": 9.93, "correction_included_in_hse06_ev": 0.32, "bonds_of_the_added_Cu": "O at 1.77, O at 1.79, O at 1.80, O at 1.80 Å", "other_minima": [{"uncorrected_energy_over_this_in_hse06_ev": 0.63, "unpaired_electrons": 2}], "unpaired_electrons_tried_in_either_method": [0, 2], "starts": {"HSE06": 2, "r²SCAN": 16}, "largest_force_ev_per_angstrom": 0.011, "relaxed_positions_of_atoms_that_moved_over_0.15_angstrom": {"O21": [4.6, 7.13, 9.79], "O22": [5.26, 10.02, 10.91], "O25": [7.34, 8.35, 7.95], "O26": [2.99, 9.53, 9.54], "O29": [4.93, 10.57, 5.5], "O30": [8.11, 7.14, 5.8], "O32": [6.84, 7.8, 10.49], "O40": [6.42, 5.05, 10.07], "O42": [7.03, 5.61, 7.62], "O49": [4.83, 8.71, 7.7], "O54": [8.69, 3.95, 8.85], "O60": [2.26, 8.77, 7.21], "O64": [10.92, 2.47, 8.48], "O70": [4.85, 5.86, 0.51], "Si75": [7.93, 6.97, 7.41], "Si86": [4.99, 5.74, 10.5], "Si88": [7.12, 4.44, 8.75], "Si91": [3.46, 9.46, 8.0], "Si95": [6.52, 9.08, 11.4]}}, {"charge": "−2", "unpaired_electrons": 1, "carriers": "on or beside the defect", "lowest_of_the_charges_tried_at_fermi_levels": "above 3.13 eV", "formation_energy_in_r2scan_ev": 12.91, "correction_included_in_hse06_ev": 1.28, "bonds_of_the_added_Cu": "O at 1.87, O at 1.88, O at 1.89, O at 1.94 Å", "atoms_with_most_spin": [{"atom": "Cu110", "spin": 0.75}], "unpaired_electrons_tried_in_either_method": [1], "starts": {"HSE06": 1, "r²SCAN": 12}, "largest_force_ev_per_angstrom": 0.042, "relaxed_positions_of_atoms_that_moved_over_0.15_angstrom": {"O21": [4.63, 7.11, 9.69], "O22": [5.24, 10.04, 10.94], "O25": [7.48, 8.33, 7.77], "O26": [2.95, 9.65, 9.52], "O29": [4.9, 10.6, 5.43], "O32": [6.93, 7.84, 10.54], "O40": [6.43, 5.04, 10.08], "O42": [7.08, 5.56, 7.61], "O49": [4.91, 9.16, 7.71], "O54": [8.7, 3.92, 8.88], "O57": [3.34, 11.14, 7.45], "O60": [2.33, 8.75, 7.22], "O70": [4.83, 5.89, 0.48], "Si75": [7.98, 6.92, 7.34], "Si86": [5.0, 5.78, 10.45], "Si88": [7.13, 4.44, 8.77], "Si91": [3.44, 9.6, 7.99], "Si95": [6.52, 9.08, 11.41], "Cu110": [5.97, 8.12, 8.87]}}], "notes_on_the_results": {"warnings": ["HSE06 often shares a hole between two O in silica, as at five of our six sites of Al there, where spin resonance finds it on one."]}}